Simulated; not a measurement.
{"formula": "CdSc2Se4", "space_group": "Fd-3m", "property": "point defect", "of": {"defect": "Cd on Sc's site"}, "method": {"name": "r²SCAN+rVV10 supercell at one k-point, searched from several starting structures in PBEsol, corrected for its size, and set against HSE06's band edges", "program": "VASP 6.6.1, with our DFT code for the band edges and the permittivity, and pydefect 0.10.1 for the correction"}, "notes": ["Charges from +1 to −1 were calculated, in a supercell of 56 atoms whose images lie 11.2 Å apart. There, at one mean-value k-point, away from Γ, VASP relaxed eight defect structures with PBEsol, and then, with r²SCAN+rVV10, the best at each charge that the defect held. A relaxation stops, often at its first step in the second functional, once it is predicted to gain under 4 meV more in the first or 8 meV in the second, and that gain is counted. One that runs out of steps may have up to 50 meV left. The size correction (after Kumagai and Oba) uses a static permittivity of 15.5.", "Only the nearest neighbours are listed, so longer bonds may be left out."], "caution": "The crystal's structure or ground state is in some doubt; see the notes after the results.", "values": {"host_band_gap_eV": 1.36, "stable_charges": [0, -1], "transition_levels": [{"charges": "0/-1", "above_valence_band_eV": 0.04, "below_conduction_band_eV": 1.31, "kind": "shallow acceptor"}], "formation_energy_with_fermi_level_at_valence_band_top_eV": {"0": 1.36, "-1": 1.4}, "formation_energy_with_fermi_level_in_mid_gap_eV": 0.72, "growth_for_these_energies": {"favours_the_defect": "most", "chemical_potentials_from_elements_at_0_K_eV": {"Cd": -1.45, "Sc": -4.95}, "in_equilibrium_with": ["elemental Se", "solid CdSe from the Materials Project"]}, "opposite_growth": {"chemical_potentials_from_elements_at_0_K_eV": {"Cd": 0.0, "Sc": -2.73}, "in_equilibrium_with": ["elemental Cd", "solid Sc₂Se₃ from the Materials Project"], "adds_to_formation_energy_eV": 0.76}}, "structure": {"origin_choice": 2, "cell": {"a": 11.229}, "sites": [["Cd", "8a", 0.125, 0.125, 0.125], ["Sc", "16d", 0.5, 0.5, 0.5], ["Se", "32e", 0.2596, 0.2596, 0.2596]], "relaxed_in": "r²SCAN+rVV10", "starting_structure": "a calculated one from the Materials Project"}, "ground_state": {"method": "r²SCAN+rVV10", "program": "our DFT code", "energy_above_hull_meV_per_atom": 0, "magnetic_order": "none"}, "notes_on_the_results": {"notes": ["Aligned by the mean electrostatic potential, HSE06's valence-band top lies 0.23 eV below r²SCAN+rVV10's, and its conduction-band bottom 0.27 eV above r²SCAN+rVV10's, whose gap is 0.86 eV with the supercell's settings. Unless it is said below, a deep level stays put while those edges move, so its depth changes by that edge's shift.", "The level (0/−1) is shallow: no deeper state of its hole was found by a search that began in PBEsol, and a hydrogen-like model with a calculated band mass of 0.78 free-electron masses binds it by roughly 0.044 eV.", "At a charge of −1, it has 6 Se at 2.77 to 2.80 Å, where Sc had 6 Se at 2.70 Å.", "The remaining notes are on the crystal's structure and ground state.", "At its size, the gap in r²SCAN+rVV10 is typically 20 to 40% too narrow, by our tests, and can be under half the real one."], "on_the_method": {"known_error": "This sort of defect wasn't checked systematically, but donors' levels deeper than 0.1 eV were 0.4 eV from measured ones on average, and anion vacancies' 0.6 eV; formation energies were 0.5 eV off for Schottky and Frenkel pairs, nearly all in halides, and a like calculation of neutral oxygen vacancies was 0.8 eV off."}}, "run_times": {"this_property": ["Our DFT code, r²SCAN single point, 2 runs (14 atoms): 6 s (3×3×3 k-mesh) and 10 s (5×5×5 k-mesh) on 4 vCPUs (AMD EPYC).", "Our DFT code, r²SCAN single point with band energies, 2 runs (14 atoms, 4×4×4 k-mesh): 10 s (bands at 2 k-points) and 20 s (bands at 32 k-points) on 4 vCPUs (AMD EPYC).", "Our DFT code, HSE06 single point (14 atoms, 4×4×4 k-mesh): 33 s on 16 vCPUs (AMD EPYC 9R45).", "Our DFT code, r²SCAN single point with band energies (14 atoms, 4×4×4 k-mesh, bands at 4 k-points): 5 s on 4 vCPUs (AMD EPYC 9R45).", "Our DFT code, r²SCAN DFPT Γ-point phonons, permittivity and Born charges with their ground state (14 atoms, 4×4×4 k-mesh, 6×6×6 k-mesh for the density and further k-points of its own for the field's response): 2.4 min on 4 vCPUs (Intel Xeon 6975P-C).", "pydefect, finite-size charge corrections, 7 runs: 2 to 3 s each on 4 vCPUs, summing to 15 s.", "Its runs, timed or not, include those on the perfect crystal, and any on an element, but not those behind its hull of competing phases."]}}